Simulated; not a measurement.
{"formula": "Ag3PuI2F6", "space_group": "C2/m", "property": "magnetic ground state among collinear orders", "method": {"name": "r²SCAN", "program": "dft", "known_error": "On compounds of Ce, Yb and the actinides in our tests, it told rightly whether a magnet has a net moment or is an antiferromagnet in 29 of 41, and gave moments to 30 of 43 that have no magnetic order."}, "notes": ["The moments are spins alone, and a site's is that within a sphere whose radius is about 0.4 of its atom's shortest bond.", "The values with spin–orbit coupling rest on a further run, with no atom moved and the spins started along c. All the others leave it out. A small change in an actinide's spin doesn't show that the coupling matters little.", "A partly filled 5f shell has several states in r²SCAN, and a calculation can end in one that is up to 0.1 eV per atom above the lowest, with another gap and another ranking of the magnetic orders.", "The moments on plutonium are the spins alone, without the orbital moment, which opposes the spin and is usually as large or larger. The real moments on plutonium, and their order, may be quite different, or they may vanish.", "The fillings of the 5f orbitals in these states weren't compared, so some of the difference between them may not be a coupling of the spins.", "Without a U, r²SCAN can turn an insulating oxide or halide with moments into a metal.", "r²SCAN can give a metal moments that are too large, or that the real one lacks, and can choose the wrong order."], "caution": "Some of these results are doubtful; see the notes after them.", "structure": {"cell": {"a": 14.481, "b": 7.278, "c": 4.941, "beta": 91.37}, "sites": [["Ag", "2a", 0, 0, 0], ["Ag", "4f", 0.25, 0.25, 0.5], ["Pu", "2d", 0, 0.5, 0.5], ["I", "4i", 0.1875, 0, 0.1334], ["F", "4i", 0.3741, 0, 0.6959], ["F", "8j", 0.0538, 0.2928, 0.7473]], "relaxed_in": "r²SCAN", "starting_structure": "a calculated one from the Alexandria database"}, "values": {"magnetic_order": "antiferromagnetic", "kind_of_order_is_decided_in_this_method": true, "net_moment_μB_per_formula_unit": 0.0, "site_moments_μB": {"Pu": [2.85, -2.85]}, "with_spin_orbit": {"sizes_of_spin_moments_μB": {"Pu": 2.65}}, "without_it_on_the_same_k_points": {"sizes_of_spin_moments_μB": {"Pu": 2.85}}, "list_of_orders": [{"order": "the ground state's order (spins opposed in none of the Pu–Pu pairs at 4.98 Å, all at 7.24 Å and half at 8.11 Å)", "energy_meV_per_magnetic_atom": -146}, {"order": "parallel spins with another filling of the orbitals", "energy_meV_per_magnetic_atom": -145}, {"order": "spins opposed in all of the Pu–Pu pairs at 4.98 Å, all at 7.24 Å and half at 8.11 Å", "energy_meV_per_magnetic_atom": -145}, {"order": "parallel spins", "energy_meV_per_magnetic_atom": 0}]}, "ground_state": {"method": "r²SCAN", "program": "dft", "energy_above_hull_meV_per_atom": 87}, "notes_on_the_results": {"notes": ["By their coarse meshes of k-points, the list's energies can be several meV off.", "Spins are parallel out to 4.94 Å, and opposed in all of the Pu–Pu pairs at 7.28 Å and in half at 8.10 Å. The spins form alternating (110) layers, 6.5 Å apart.", "This is the lowest state found from 17 collinear starts. The list's distances and energies, per Pu, are from rougher runs with fewer k-points, on the structure relaxed from parallel spins. With the two compared states relaxed and with the full k-points, this state lies 149 meV per Pu below the state that is the list's zero. The list leaves out further states, from +0.5 up.", "The ground state's Fermi level lies about 0.1 eV below a gap of about 0.6 eV, with 2 holes between them for every 24 atoms. r²SCAN puts the filled 5f levels of plutonium too high and the empty ones too low, which can close a gap.", "Spin–orbit coupling takes the ground state's density of states at the Fermi level from 0.55 to 0.44 per eV per atom."]}}